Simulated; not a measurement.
{"formula": "Zr3Ni3Sb4", "space_group": "I-43d", "property": "phonon spectrum", "method": {"name": "harmonic phonons by finite displacements in r²SCAN", "program": "The DFT code for the forces and phonopy 4.13 for the interpolation, with our own scripts for the force constants and sums", "known_error": "In our tests of r²SCAN on insulators without moments, the highest optical frequency at Γ, without any longitudinal shift, was typically 1.3% from the measured one (91 crystals) and the entropy at 298 K 1.2% (62), with nine in ten within about 6 and 4%, but one soft polar mode was 30% too low."}, "notes": ["The force constants are from frozen waves at 3 distinct wavevectors, on a superlattice that is at least 15 Å across.", "The LO–TO splitting is from Born charges and ε∞ found by perturbation theory with r²SCAN.", "The sums over the modes are given whether or not the crystal survives to each temperature, and leave out anharmonicity and thermal expansion.", "An instability between the calculated wavevectors could be missed, as could a weak one to a uniform strain.", "The Debye temperature is that of a Debye spectrum with the same mean frequency, and can lie far from the usual one, which rests on the sound waves.", "The dispersion's lines are in the reciprocal axes of the conventional cell, and run from Γ up to the wave that doubles the primitive cell. A point with * is interpolated, which is least sure for the lowest branches, and can make a real mode imaginary. At ζ = 0 the longitudinal modes have their shift for that direction.", "The values leave out spin–orbit coupling."], "caution": "The crystal's structure or ground state is in some doubt; see the notes after the results.", "values": {"has_imaginary_modes": false, "highest_frequency_cm-1": 273, "optical_frequencies_at_gamma_cm-1": [94, 96, 96, 96, 103, 103, 103, 106, 106, 106, 106, 106, 106, 108, 108, 117, 117, 118, 127, 127, 127, 132, 132, 132, 151, 151, 151, 161, 161, 161, 167, 167, 167, 168, 177, 177, 182, 182, 182, 195, 195, 195, 211, 211, 211, 216, 216, 216, 219, 219, 219, 254, 266, 266, 266, 273, 273], "frequencies_at_zone_boundary_cm-1": {"N": [63, 63, 71, 71, 92, 92, 96, 96, 103, 103, 107, 107, 108, 108, 110, 110, 115, 115, 118, 118, 124, 124, 132, 132, 137, 137, 142, 142, 152, 152, 152, 152, 156, 156, 162, 162, 164, 164, 178, 178, 188, 188, 201, 201, 204, 204, 212, 212, 213, 213, 216, 216, 221, 221, 264, 264, 269, 269, 271, 271], "H": [83, 83, 83, 83, 83, 83, 86, 86, 86, 86, 86, 86, 124, 124, 124, 124, 124, 124, 134, 134, 134, 134, 134, 134, 143, 143, 143, 143, 143, 143, 145, 145, 145, 145, 162, 162, 171, 171, 171, 171, 171, 171, 193, 193, 212, 212, 212, 212, 218, 218, 218, 218, 218, 218, 268, 268, 268, 268, 268, 268]}, "dispersion_cm-1": {"(ζ, 0, 0)": {"ζ = 0": [0, 0, 0, 94, 96, 96, 96, 103, 103, 103, 106, 106, 106, 106, 106, 108, 108, 111, 117, 117, 118, 127, 127, 127, 132, 132, 132, 151, 151, 151, 161, 161, 167, 167, 167, 168, 177, 177, 177, 182, 182, 182, 195, 195, 196, 211, 211, 211, 216, 216, 219, 219, 219, 226, 254, 266, 266, 271, 273, 273], "ζ = 1/2*": [48, 48, 81, 87, 89, 89, 92, 95, 95, 96, 101, 105, 108, 108, 115, 115, 117, 119, 121, 123, 125, 125, 125, 134, 134, 137, 144, 145, 151, 151, 153, 156, 156, 156, 163, 163, 167, 172, 173, 178, 178, 191, 196, 196, 206, 209, 210, 210, 215, 215, 217, 217, 220, 224, 260, 267, 267, 270, 270, 272], "ζ = 1": [83, 83, 83, 83, 83, 83, 86, 86, 86, 86, 86, 86, 124, 124, 124, 124, 124, 124, 134, 134, 134, 134, 134, 134, 143, 143, 143, 143, 143, 143, 145, 145, 145, 145, 162, 162, 171, 171, 171, 171, 171, 171, 193, 193, 212, 212, 212, 212, 218, 218, 218, 218, 218, 218, 268, 268, 268, 268, 268, 268]}, "(ζ, ζ, 0)": {"ζ = 0": [0, 0, 0, 94, 96, 96, 96, 103, 103, 103, 106, 106, 106, 106, 106, 108, 108, 111, 117, 117, 118, 127, 127, 127, 132, 132, 132, 151, 151, 151, 161, 161, 167, 167, 167, 168, 177, 177, 177, 182, 182, 182, 195, 195, 196, 211, 211, 211, 216, 216, 219, 219, 219, 226, 254, 266, 266, 271, 273, 273], "ζ = 1/4*": [36, 38, 64, 84, 90, 91, 98, 99, 101, 102, 104, 105, 107, 107, 110, 112, 113, 115, 116, 117, 118, 125, 128, 133, 133, 135, 137, 149, 150, 152, 158, 159, 161, 162, 164, 164, 170, 172, 176, 181, 184, 189, 197, 199, 199, 208, 210, 210, 215, 216, 217, 218, 219, 224, 258, 267, 267, 270, 272, 272], "ζ = 1/2": [63, 63, 71, 71, 92, 92, 96, 96, 103, 103, 107, 107, 108, 108, 110, 110, 115, 115, 118, 118, 124, 124, 132, 132, 137, 137, 142, 142, 152, 152, 152, 152, 156, 156, 162, 162, 164, 164, 178, 178, 188, 188, 201, 201, 204, 204, 212, 212, 213, 213, 216, 216, 221, 221, 264, 264, 269, 269, 271, 271]}, "(ζ, ζ, ζ)": {"ζ = 0": [0, 0, 0, 94, 96, 96, 96, 103, 103, 103, 106, 106, 106, 106, 106, 108, 108, 111, 117, 117, 118, 127, 127, 127, 132, 132, 132, 151, 151, 151, 161, 161, 167, 167, 167, 168, 177, 177, 177, 182, 182, 182, 195, 195, 196, 211, 211, 211, 216, 216, 219, 219, 219, 226, 254, 266, 266, 271, 273, 273], "ζ = 1/2*": [76, 76, 80, 80, 80, 80, 86, 86, 108, 108, 108, 108, 109, 109, 110, 110, 110, 110, 119, 119, 128, 128, 128, 128, 140, 140, 145, 145, 145, 145, 148, 148, 161, 161, 161, 161, 170, 170, 170, 170, 193, 193, 204, 204, 204, 204, 214, 214, 214, 214, 215, 215, 215, 215, 266, 266, 266, 266, 272, 272], "ζ = 1": [83, 83, 83, 83, 83, 83, 86, 86, 86, 86, 86, 86, 124, 124, 124, 124, 124, 124, 134, 134, 134, 134, 134, 134, 143, 143, 143, 143, 143, 143, 145, 145, 145, 145, 162, 162, 171, 171, 171, 171, 171, 171, 193, 193, 212, 212, 212, 212, 218, 218, 218, 218, 218, 218, 268, 268, 268, 268, 268, 268]}}, "density_of_states": {"bin_width_cm-1": 20, "percent_of_modes": [0, 0, 1, 4, 9, 17, 12, 12, 11, 6, 15, 2, 0, 10]}, "mean_frequency_cm-1": 158, "mean_frequency_by_element_cm-1": {"Zr": 138, "Ni": 198, "Sb": 142}, "debye_temperature_of_the_mean_frequency_K": 303, "widest_gap_cm-1": 28, "branch_groups": [{"branches": 54, "range_cm-1": [0, 226], "kinetic_energy_percent": {"Sb": 42, "Zr": 33, "Ni": 24}}, {"branches": 6, "range_cm-1": [254, 273], "kinetic_energy_percent": {"Ni": 80, "Sb": 19}}], "zero_point_energy_meV_per_atom": 29.4, "vibrational_free_energy_meV_per_atom": {"50 K": 29, "100 K": 25, "200 K": 6, "298 K": -24, "600 K": -161, "1000 K": -401}, "vibrational_entropy_J_per_K_mol_atoms": {"50 K": 3.0, "100 K": 11.3, "200 K": 25.0, "298 K": 34.2, "600 K": 51.1, "1000 K": 63.7}, "isochoric_heat_capacity_J_per_K_mol_atoms": {"50 K": 7.3, "100 K": 16.5, "200 K": 22.2, "298 K": 23.6, "600 K": 24.6, "1000 K": 24.8}, "isochoric_specific_heat_at_298_K_J_per_g_K": 0.252, "mean_on_site_force_constant_N_per_m": {"Zr": 110, "Ni": 148, "Sb": 164}, "rms_displacement_along_one_axis_at_298_K_Å": {"Zr": 0.077, "Ni": 0.074, "Sb": 0.069}, "rms_displacement_along_one_axis_at_0_K_Å": {"Zr": 0.038, "Ni": 0.041, "Sb": 0.034}}, "structure": {"cell": {"a": 9.093}, "sites": [["Zr", "12a", 0.375, 0, 0.25], ["Ni", "12b", 0.875, 0, 0.25], ["Sb", "16c", 0.0812, 0.0812, 0.0812]], "relaxed_in": "r²SCAN", "starting_structure": "a measured one from the Crystallography Open Database"}, "ground_state": {"method": "r²SCAN", "program": "dft", "energy_above_hull_meV_per_atom": 16, "magnetic_order": "none"}, "notes_on_the_results": {"notes": ["The optical frequencies at Γ are without the shift of the longitudinal modes, which takes none above the highest.", "The zone's boundary is listed only where a wave doubles the cell. The softest mode there has 50% of its kinetic energy on Sb, 31% on Zr and 19% on Ni, and moves the atoms mostly across the wavevector.", "The remaining notes are on the crystal's structure and ground state.", "Without spin–orbit coupling, a narrow gap in r²SCAN of a compound of Sb, Te, Hg or Tl can be too wide as well as too narrow."]}, "run_times": {"this_property": ["r²SCAN single point (20 atoms, 6×6×6 k-mesh): 62 s on 4 vCPUs (AMD EPYC).", "r²SCAN single point, 24 runs: from 70 s (20 atoms, 6×6×6 k-mesh) to 5.6 min (40 atoms, 108 k-points) on 16 vCPUs (AMD EPYC), summing to 63 min.", "r²SCAN DFPT permittivity and Born charges with their ground state (20 atoms, 5×5×5 k-mesh, further k-points of its own for the field's response): 57 s on 16 vCPUs (AMD EPYC).", "phonopy, phonon spectrum and thermal properties from given force constants (20 atoms): 4 s on 4 vCPUs (Intel Xeon).", "phonopy, phonon density of states from given force constants (20 atoms): 2 s on 4 vCPUs (Intel Xeon).", "phonopy, phonon dispersion from given force constants (20 atoms): 2 s on 4 vCPUs (Intel Xeon).", "Together these used 17 vCPU-hours."]}}